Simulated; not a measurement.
{"formula": "NaZnP", "space_group": "P4/nmm", "property": "point defect", "of": {"defect": "Zn vacancy"}, "method": {"name": "r²SCAN supercell at one k-point, searched from several starting structures in PBEsol, corrected for its size, and set against HSE06's band edges", "program": "VASP 6.6.1, with our DFT code for the band edges and the permittivity, and pydefect 0.10.1 for the correction"}, "notes": ["Charges from +4 to −2 were calculated, in a supercell of 48 atoms whose images lie 10.6 Å apart. There, at one mean-value k-point, away from Γ, VASP relaxed 25 defect structures with PBEsol, and then, with r²SCAN, the best at each charge that the defect held. A relaxation stops, often at its first step in the second functional, once it is predicted to gain under 4 meV more in the first or 8 meV in the second, and that gain is counted. One that runs out of steps may have up to 50 meV left. The size correction (after Kumagai and Oba) uses a static permittivity of 10.8 to 18.2 by axis.", "At a charge of 0 or above, the vacancy's holes can bond the anions around it in many ways. So further starting structures brought those anions together, or moved one towards the empty site. The most promising new structures, if any, were also relaxed in r²SCAN, and count where it finds them clearly lower. A still lower one isn't ruled out.", "The remaining notes are on the crystal's structure and ground state.", "A real form can lie above another if it is made at high pressure or temperature. DFT can also misrank two forms, as r²SCAN puts rutile above anatase, and hcp Co above bcc.", "The gap in r²SCAN is typically 20 to 30% too narrow, by our tests."], "caution": "Some of these results are doubtful; see the notes after them.", "values": {"host_band_gap_eV": 1.77, "stable_charges": [0, -1, -2], "transition_levels": [{"charges": "0/-1", "above_valence_band_eV": 0.04, "below_conduction_band_eV": 1.73, "kind": "shallow acceptor"}, {"charges": "-1/-2", "above_valence_band_eV": 0.15, "below_conduction_band_eV": 1.62, "kind": "shallow acceptor"}], "formation_energy_with_fermi_level_at_valence_band_top_eV": {"0": 1.9, "-1": 1.94, "-2": 2.09}, "formation_energy_with_fermi_level_in_mid_gap_eV": 0.32, "growth_for_these_energies": {"favours_the_defect": "most", "chemical_potentials_from_elements_at_0_K_eV": {"Zn": -0.57}, "in_equilibrium_with": ["solid NaP from the Materials Project"]}, "opposite_growth": {"chemical_potentials_from_elements_at_0_K_eV": {"Zn": -0.03}, "in_equilibrium_with": ["solid NaZn₄P₃ (structure by analogy)", "solid NaZn₁₃ from the Materials Project"], "adds_to_formation_energy_eV": 0.54}}, "structure": {"origin_choice": 2, "cell": {"a": 4.03, "c": 6.864}, "sites": [["Na", "2c", 0.25, 0.25, 0.3552], ["Zn", "2a", 0.75, 0.25, 0], ["P", "2c", 0.25, 0.25, 0.7886]], "relaxed_in": "r²SCAN", "starting_structure": "a calculated one from the Materials Project"}, "ground_state": {"method": "r²SCAN", "program": "our DFT code", "energy_above_hull_meV_per_atom": 21, "magnetic_order": "none"}, "notes_on_the_results": {"notes": ["Aligned by the mean electrostatic potential, HSE06's valence-band top lies 0.28 eV below r²SCAN's, and its conduction-band bottom 0.27 eV above r²SCAN's, whose gap is 1.21 eV with the supercell's settings. Unless it is said below, a deep level stays put while those edges move, so its depth changes by that edge's shift.", "The level (0/−1) is shallow: no deeper state of its hole was found by a search that began in PBEsol, and a hydrogen-like model with a calculated band mass of 0.64 free-electron masses binds it by roughly 0.038 eV. The level (−1/−2) is shallow: no deeper state of its hole was found by a search that began in PBEsol, and a hydrogen-like model with a calculated band mass of 0.64 free-electron masses binds it by roughly 0.15 eV.", "At a charge of −2, its 4 nearest P (at first 2.48 Å away) move about 0.1 Å outwards, and its 4 nearest Zn (at first 2.85 Å away) move about 0.15 Å inwards.", "At a charge of 0 it or the atoms near it can rearrange, but the best such structure that was found misses being stable by 0.14 eV where it comes nearest: its 4 nearest P (at first 2.48 Å away) move by up to 0.2 Å outwards and 0.7 Å inwards, and its 4 nearest Zn (at first 2.85 Å away) move about 0.25 Å inwards, and two P have formed a bond of 2.33 Å.", "With the Fermi level at the valence-band top, the formation energy is 2.88 eV at a charge of +4, 2.85 eV at +3, 2.56 eV at +2 and 2.81 eV at +1. By these runs those charges are never stable, and in a larger cell the defect may not keep them.", "With the Fermi level less than 0.72 eV below the conduction-band bottom its energy is below zero, so it would form until it had pushed the Fermi level back.", "The remaining notes are on the crystal's structure and ground state.", "The crystal lies 21 meV per atom above another structure of this formula, one built by analogy with a form of KZnP, in space group P6_3/mmc."], "on_the_method": {"known_error": "This sort of defect wasn't checked systematically, but donors' levels deeper than 0.1 eV were 0.4 eV from measured ones on average, and anion vacancies' 0.6 eV; formation energies were 0.5 eV off for Schottky and Frenkel pairs, nearly all in halides, and a like calculation of neutral oxygen vacancies was 0.8 eV off."}}, "run_times": {"this_property": ["Our DFT code, r²SCAN single point (6 atoms, 96 k-points): 4 s on 4 vCPUs (AMD EPYC).", "Our DFT code, HSE06 single point with band energies (6 atoms, 128 k-points, bands at 3 k-points): 28 s on 16 vCPUs (AMD EPYC).", "Our DFT code, r²SCAN single point with band energies (6 atoms, 245 k-points, bands at 4 k-points): 4 s on 4 vCPUs (AMD EPYC).", "Our DFT code, r²SCAN DFPT Γ-point phonons, permittivity and Born charges with their ground state (6 atoms, 192 k-points, 1,352-point k-mesh for the density and further k-points of its own for the field's response): 36 s on 16 vCPUs (Intel Xeon).", "pydefect, finite-size charge corrections, 24 runs: 2 to 3 s each on 4 vCPUs, summing to 54 s.", "Its runs, timed or not, include those on the perfect crystal, and any on an element, but not those behind its hull of competing phases."]}}